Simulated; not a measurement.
{"material": "Na(110) on B-ended MgB₂(10−14) (aluminium diboride structure)", "family": "metal films on borides", "design": {"metal": "Na(110)", "substrate": "MgB2(10-14):B"}, "interface": "Na(110) on B-ended MgB₂(10−14) (aluminium diboride structure)", "metal_structure": "bcc", "model": "A clean film on a clean face, at 0 K. It is strained to a common cell with at least six of its atoms to a layer, and never to a smaller one or a multiple of that, even where the two lattices match, so it usually meets the face at many different sites. The work of adhesion is the work to part them, or twice the metal's surface energy if that is less. The contact angle follows from it by the Young–Dupré equation.", "method": "r²SCAN+rVV10 with PAW at 450 eV, in the DFT code. The learned potential PET-MAD searched for the face's reconstruction and the film's placing, and DFT relaxed the lowest that it found, with the ceramic's lower half held and the film's outer layers rigid. There is no dipole correction. Each material's crystal and surface energy, and an insulator's band edges, were calculated once beforehand, and aren't among this design's timed runs.", "check_against_measurements": {"summary": "The work of adhesion was compared with published wetting, mostly read at second hand (Samsonov 1973, Passerone 2006 and 2007, and others). Nearly all is of liquid drops, whose works were divided by 0.78, the median ratio of the liquids' measured tensions to the calculated surface energies. On 18 pairs, changes were 1.21 J/m² off, against 1.36 for predicting none. All 18 were calculated to wet fully, though 13 were measured at over 90°, perhaps on oxidised faces. Each value is then twice the metal's surface energy, whatever the substrate. With one disputed pair, Cu on TiB₂, the method is no better than predicting no change. The height is unchecked. Those pairs are all on TiB₂, ZrB₂ and HfB₂, so the other borides are unchecked, as are films of Sb, Bi and compounds.", "properties": {"work of adhesion": {"bar": "missed, with an error in a change of 1.21 J/m² where at most 0.45 was allowed, and 55% of signs right where 80% were needed", "least_change_taken_as_resolved": "1.3 J/m²"}}}, "warnings": ["This face's ending names its highest atoms, or an ionic crystal's highest cation, which needn't make up its whole outer plane."], "work_of_adhesion_J_per_m2": 0.53, "work_to_part_J_per_m2": 1.2, "work_to_part_before_sides_relax_J_per_m2": 1.33, "work_to_part_by_PET_MAD_J_per_m2": 0.96, "given_back_as_sides_relax_J_per_m2": {"film": 0.1, "ceramic": 0.02}, "contact_angle_degrees": 0, "metal_surface_energy_J_per_m2": 0.26, "ceramic_surface_energy_mean_of_both_faces_J_per_m2": 2.19, "first_layer_above_highest_ceramic_atom_angstrom": 1.38, "first_layer_to_nearest_ceramic_atom": {"Na–B": {"least_angstrom": 2.47, "mean_angstrom": 3.37, "film_atoms": 8, "film_atoms_near_the_least": 5, "near_means_within_angstrom": 0.35}, "Na–Mg": {"least_angstrom": 3.34, "mean_angstrom": 3.65, "film_atoms": 8, "film_atoms_near_the_least": 7, "near_means_within_angstrom": 0.35}}, "in_the_top_angstrom_of_a_cell_of_the_bare_face": "2 B", "area_angstrom2": 103.0, "film_principal_strains": [0.0384, -0.0107], "angle_as_laid_between_film_shortest_in_plane_bond_and_face_shortest_repeat_degrees": 22.1, "k_mesh": [3, 2, 1], "crystals": ["MgB₂ is indexed in P6/mmm, with a = 3.067 Å, c = 3.504 Å, as DFT relaxed it. It started from the Crystallography Open Database's entry 1000026, which PET-MAD relaxed first."], "structure_relaxed_by_PET_MAD": {"cell_angstrom": [[4.424, -8.069, 0.0], [9.811, 5.379, 0.0], [0.0, 0.0, 29.975]], "elements": ["B", "B", "B", "B", "B", "B", "Mg", "Mg", "Mg", "B", "B", "B", "B", "B", "B", "Mg", "Mg", "Mg", "B", "B", "B", "B", "B", "B", "Mg", "Mg", "Mg", "B", "B", "B", "B", "B", "B", "Mg", "Mg", "Mg", "B", "B", "B", "B", "B", "B", "Mg", "Mg", "Mg", "B", "B", "B", "B", "B", "B", "Mg", "Mg", "Mg", "B", "B", "B", "B", "B", "B", "Mg", "Mg", "Mg", "B", "B", "B", "B", "B", "B", "Mg", "Mg", "Mg", "B", "B", "B", "B", "B", "B", "Mg", "Mg", "Mg", "B", "B", "B", "B", "B", "B", "Mg", "Mg", "Mg", "Na", "Na", "Na", "Na", "Na", "Na", "Na", "Na", "Na", "Na", "Na", "Na", "Na", "Na", "Na", "Na", "Na", "Na", "Na", "Na", "Na", "Na", "Na", "Na", "Na", "Na", "Na", "Na", "Na", "Na", "Na", "Na"], "positions_angstrom": [[1.152, -0.232, 13.985], [2.64, -2.924, 13.957], [4.213, -5.566, 13.967], [1.927, -1.549, 13.94], [3.439, -4.228, 13.966], [4.691, -7.028, 13.977], [8.711, -5.729, 12.78], [5.758, -0.335, 12.783], [7.258, -3.038, 12.787], [1.05, -1.16, 12.525], [2.538, -3.86, 12.538], [3.98, -6.544, 12.529], [5.389, -7.528, 12.335], [2.435, -2.155, 12.323], [3.92, -4.849, 12.323], [7.315, 2.242, 12.021], [8.812, -0.438, 12.024], [10.292, -3.12, 12.038], [2.435, 1.337, 11.709], [3.913, -1.354, 11.706], [5.396, -4.043, 11.711], [3.87, 0.371, 11.472], [5.353, -2.317, 11.494], [6.827, -5.008, 11.482], [8.87, 4.866, 11.193], [10.34, 2.174, 11.214], [11.819, -0.512, 11.175], [5.392, 1.202, 10.942], [6.873, -1.486, 10.952], [8.349, -4.173, 10.952], [9.828, -5.111, 10.694], [6.878, 0.264, 10.691], [8.357, -2.423, 10.695], [1.992, -0.652, 10.327], [3.472, -3.342, 10.331], [4.944, -6.033, 10.335], [6.902, 3.78, 10.186], [8.379, 1.09, 10.188], [9.853, -1.602, 10.184], [8.376, 2.84, 9.891], [9.851, 0.151, 9.893], [11.324, -2.541, 9.89], [3.462, 1.898, 9.575], [4.937, -0.791, 9.575], [6.412, -3.481, 9.575], [9.843, 3.648, 9.298], [11.318, 0.958, 9.298], [12.792, -1.732, 9.298], [0.032, 0.017, 9.02], [1.507, -2.672, 9.02], [2.982, -5.362, 9.02], [6.412, 1.767, 8.743], [7.887, -0.923, 8.743], [9.362, -3.613, 8.743], [5.926, -7.245, 8.366], [2.976, -1.866, 8.366], [4.451, -4.555, 8.366], [2.994, -0.107, 8.075], [4.469, -2.797, 8.075], [5.944, -5.486, 8.075], [12.321, -3.738, 7.988], [9.371, 1.641, 7.988], [10.846, -1.049, 7.988], [4.509, 0.724, 7.597], [5.984, -1.966, 7.597], [7.459, -4.655, 7.597], [4.522, 2.479, 7.342], [5.997, -0.21, 7.342], [7.472, -2.9, 7.342], [0.997, -1.198, 7.135], [2.472, -3.888, 7.135], [3.946, -6.578, 7.135], [10.484, -4.745, 6.784], [7.535, 0.634, 6.784], [9.01, -2.055, 6.784], [7.488, 2.355, 6.537], [8.963, -0.335, 6.537], [10.437, -3.024, 6.537], [7.064, -6.62, 6.256], [4.115, -1.241, 6.256], [5.589, -3.931, 6.256], [8.981, 3.203, 5.812], [10.456, 0.513, 5.812], [11.931, -2.176, 5.812], [12.931, -3.375, 5.639], [9.982, 2.004, 5.639], [11.456, -0.685, 5.639], [5.636, 1.342, 5.5], [7.111, -1.348, 5.5], [8.586, -4.038, 5.5], [20.767, -8.639, 15.316], [19.326, -5.228, 15.19], [19.506, -1.534, 15.853], [23.406, -6.064, 15.542], [22.578, -2.494, 15.358], [22.862, 1.334, 14.561], [25.778, -3.416, 14.534], [15.973, -4.895, 16.342], [14.176, -2.566, 18.459], [18.207, -6.972, 18.524], [17.818, -3.103, 18.715], [21.832, -7.534, 18.614], [21.286, -3.917, 18.472], [21.04, -0.007, 18.488], [24.9, -4.516, 18.423], [24.276, -1.099, 18.751], [20.205, -9.126, 21.498], [19.772, -5.427, 21.498], [19.339, -1.729, 21.498], [23.331, -6.1, 21.498], [22.898, -2.401, 21.498], [22.465, 1.297, 21.498], [26.457, -3.074, 21.498], [16.213, -4.755, 21.498], [14.217, -2.57, 24.474], [18.209, -6.94, 24.474], [17.776, -3.242, 24.474], [21.768, -7.613, 24.474], [21.335, -3.914, 24.474], [20.902, -0.216, 24.474], [24.894, -4.587, 24.474], [24.461, -0.888, 24.474]]}, "structure_relaxed_by_DFT": {"cell_angstrom": [[4.424, -8.069, 0.0], [9.811, 5.379, 0.0], [0.0, 0.0, 29.975]], "elements": ["B", "B", "B", "B", "B", "B", "Mg", "Mg", "Mg", "B", "B", "B", "B", "B", "B", "Mg", "Mg", "Mg", "B", "B", "B", "B", "B", "B", "Mg", "Mg", "Mg", "B", "B", "B", "B", "B", "B", "Mg", "Mg", "Mg", "B", "B", "B", "B", "B", "B", "Mg", "Mg", "Mg", "B", "B", "B", "B", "B", "B", "Mg", "Mg", "Mg", "B", "B", "B", "B", "B", "B", "Mg", "Mg", "Mg", "B", "B", "B", "B", "B", "B", "Mg", "Mg", "Mg", "B", "B", "B", "B", "B", "B", "Mg", "Mg", "Mg", "B", "B", "B", "B", "B", "B", "Mg", "Mg", "Mg", "Na", "Na", "Na", "Na", "Na", "Na", "Na", "Na", "Na", "Na", "Na", "Na", "Na", "Na", "Na", "Na", "Na", "Na", "Na", "Na", "Na", "Na", "Na", "Na", "Na", "Na", "Na", "Na", "Na", "Na", "Na", "Na"], "positions_angstrom": [[1.184, -0.222, 14.008], [2.768, -2.856, 13.974], [4.283, -5.537, 13.976], [2.022, -1.488, 13.938], [3.533, -4.17, 13.973], [4.75, -6.99, 13.99], [8.655, -5.742, 12.821], [5.714, -0.367, 12.814], [7.2, -3.063, 12.802], [1.061, -1.159, 12.561], [2.565, -3.844, 12.586], [3.982, -6.533, 12.559], [5.364, -7.536, 12.347], [2.43, -2.157, 12.328], [3.923, -4.846, 12.327], [7.297, 2.244, 12.032], [8.79, -0.444, 12.013], [10.264, -3.122, 12.037], [2.416, 1.328, 11.673], [3.902, -1.361, 11.664], [5.379, -4.048, 11.662], [3.837, 0.359, 11.472], [5.326, -2.328, 11.469], [6.793, -5.026, 11.462], [8.839, 4.849, 11.2], [10.313, 2.155, 11.234], [11.793, -0.526, 11.191], [5.388, 1.206, 10.986], [6.869, -1.483, 10.978], [8.344, -4.176, 10.978], [9.808, -5.119, 10.722], [6.859, 0.261, 10.72], [8.336, -2.43, 10.715], [1.973, -0.665, 10.322], [3.452, -3.351, 10.32], [4.925, -6.047, 10.322], [6.886, 3.774, 10.178], [8.363, 1.087, 10.178], [9.836, -1.608, 10.173], [8.366, 2.836, 9.885], [9.84, 0.149, 9.885], [11.313, -2.544, 9.883], [3.462, 1.898, 9.575], [4.937, -0.791, 9.575], [6.412, -3.481, 9.575], [9.843, 3.648, 9.298], [11.318, 0.958, 9.298], [12.792, -1.732, 9.298], [0.032, 0.017, 9.02], [1.507, -2.672, 9.02], [2.982, -5.362, 9.02], [6.412, 1.767, 8.743], [7.887, -0.923, 8.743], [9.362, -3.613, 8.743], [5.926, -7.245, 8.366], [2.976, -1.866, 8.366], [4.451, -4.555, 8.366], [2.994, -0.107, 8.075], [4.469, -2.797, 8.075], [5.944, -5.486, 8.075], [12.321, -3.738, 7.988], [9.371, 1.641, 7.988], [10.846, -1.049, 7.988], [4.509, 0.724, 7.597], [5.984, -1.966, 7.597], [7.459, -4.655, 7.597], [4.522, 2.479, 7.342], [5.997, -0.21, 7.342], [7.472, -2.9, 7.342], [0.997, -1.198, 7.135], [2.472, -3.888, 7.135], [3.946, -6.578, 7.135], [10.484, -4.745, 6.784], [7.535, 0.634, 6.784], [9.01, -2.055, 6.784], [7.488, 2.355, 6.537], [8.963, -0.335, 6.537], [10.437, -3.024, 6.537], [7.064, -6.62, 6.256], [4.115, -1.241, 6.256], [5.589, -3.931, 6.256], [8.981, 3.203, 5.812], [10.456, 0.513, 5.812], [11.931, -2.176, 5.812], [12.931, -3.375, 5.639], [9.982, 2.004, 5.639], [11.456, -0.685, 5.639], [5.636, 1.342, 5.5], [7.111, -1.348, 5.5], [8.586, -4.038, 5.5], [20.698, -8.785, 15.569], [19.388, -5.302, 15.404], [19.452, -1.62, 15.872], [23.419, -6.104, 15.509], [22.575, -2.431, 15.269], [22.832, 1.405, 14.565], [25.801, -3.332, 14.565], [16.037, -4.765, 16.332], [14.161, -2.591, 18.509], [18.17, -6.958, 18.543], [17.816, -3.133, 18.777], [21.827, -7.537, 18.668], [21.298, -3.901, 18.467], [21.019, -0.008, 18.494], [24.89, -4.492, 18.423], [24.29, -1.061, 18.701], [20.207, -9.12, 21.519], [19.774, -5.421, 21.519], [19.341, -1.723, 21.519], [23.333, -6.094, 21.519], [22.9, -2.396, 21.519], [22.467, 1.303, 21.519], [26.459, -3.068, 21.519], [16.215, -4.749, 21.519], [14.219, -2.564, 24.495], [18.211, -6.934, 24.495], [17.778, -3.236, 24.495], [21.77, -7.607, 24.495], [21.337, -3.908, 24.495], [20.904, -0.21, 24.495], [24.896, -4.581, 24.495], [24.463, -0.883, 24.495]]}, "work_of_adhesion_is_capped": "The calculated work to part is larger than the metal's own work of cohesion, so the work of adhesion is the latter. The work to part is the interface's, and a margin of under about 0.1 J/m² doesn't settle which would break first.", "run_times": ["search of a film's placings with PET-MAD (122 atoms): 76 s on 16 vCPUs (AMD EPYC).", "r²SCAN+rVV10 relaxation of a slab, 5 runs (32 to 122 atoms): 17 to 285 s each on 16 vCPUs (AMD EPYC, Intel Xeon)."]}